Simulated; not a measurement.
{"property": "migration barrier of a dopant or an impurity", "host": "Mo", "host_structure": "bcc", "guest": "Pt", "defect": "Pt on a site of Mo, paired with a vacancy of Mo", "definition": "The highest point of the lowest path that was found on which the guest can travel without end in at least one direction, counted from the defect's lowest form (a form is a relaxed local minimum). As for diffusion in equilibrium, the path needn't pass through that form, though a guest that starts there has to get out of it first. Only paths on which the vacancy stays within 4.5 Å of the guest's site count, so the path has any way that the vacancy needs round the guest as well as their exchange. It leaves out the energy to form the vacancy.", "method": "Plane-wave PAW DFT in our DFT code, on the host's r²SCAN lattice, with the supercell fixed and all atoms free. Forms were relaxed from many starts and joined by climbing-image elastic bands, in r²SCAN at 420 eV, in 128 sites with 2×2×2 k-points. In all it took 11 relaxations and 12 bands in r²SCAN. r²SCAN's barrier is from single points on the deciding structures, at 520 eV with 4×4×4 k-points. It has no spin polarisation. There is no zero-point, thermal, spin–orbit or added dispersion term.", "known_errors": "r²SCAN missed 10 measured activation energies of solutes in Cu and Al by 0.23 eV on average (at worst 0.56 too low). No other host was checked. The search can miss a lower form or path. A second one, with other random starts and twice the effort, moved 3 of 97 barriers by over 0.1 eV. VASP, on the same structures, came within 0.02 eV of 18 r²SCAN barriers of closed-shell defects in hosts with a gap, on average, and 0.11 at worst.", "migration_barrier_eV": {"r2SCAN": 1.51}, "r2SCAN_barrier_is_for_travel": "in all three dimensions, to within about 0.05 eV", "highest_hop_in_which_the_guest_moves": {"top_over_the_lowest_form_eV": {"r2SCAN": 0.95}, "top_over_its_own_lower_end_in_r2SCAN_as_relaxed_eV": 0.91}, "diffusion_by_thermal_vacancies": {"about": "The activation energy is the formation energy, less the binding (positive if they attract), plus the migration barrier, all in r²SCAN.", "r2SCAN_vacancy_formation_eV": 3.07, "r2SCAN_binding_of_the_lowest_pair_eV": 0.65, "r2SCAN_activation_energy_eV": 3.93}, "directions": {"about": "These are r²SCAN's as relaxed, and those by extent count from form A. Directions and planes are in the conventional cell, and stand for their equivalents, which together may span more dimensions than one path does. All but the lowest had a lighter search, and so are upper bounds.", "r2SCAN_barriers_by_extent_of_travel_eV": {"in all three dimensions": 1.41}}, "path": {"about": "Structures and energies here are r²SCAN's as relaxed, before the final single points, and energies count from form A. A letter stands for all of a form's copies by symmetry, and a hop may be taken either way. Up to five of the lowest forms are listed, with those on the path. Other atoms than those named may lie well off their sites.", "forms": {"A": {"r2SCAN_energy_eV": 0.0, "is": "Pt on a site of Mo, with a site of Mo empty 2.7 Å from its own. Nearest to the guest are 13 Mo at 2.73 to 3.18 Å."}, "B": {"r2SCAN_energy_eV": 0.43, "is": "Pt on a site of Mo, with a site of Mo empty 3.1 Å from its own. Nearest to the guest are 8 Mo at 2.75 to 2.81 Å and 5 Mo at 3.09 to 3.16 Å."}, "C": {"r2SCAN_energy_eV": 0.55, "is": "Pt on a site of Mo, with a site of Mo empty 4.5 Å from its own. Nearest to the guest are 8 Mo at 2.78 to 2.80 Å and 6 Mo at 3.08 to 3.11 Å."}}, "hops": [{"hop": 1, "between": ["A", "B"], "largest_moves": "Mo by 2.7 Å", "r2SCAN_energies_along_it_eV": [0.0, 0.42, 1.32, 1.44, 1.4, 1.2, 0.79, 0.43], "is_the_highest": true}, {"hop": 2, "between": ["A", "A"], "largest_moves": "Pt by 2.5 Å", "r2SCAN_energies_along_it_eV": [0.0, 0.15, 0.64, 0.91, 0.6, 0.17, 0.0]}], "a_sequence_of_hops_that_repeats": [1, 1, 2], "at_the_highest_saddle": "Nearest to the guest are 13 Mo at 2.66 to 3.14 Å."}, "r2SCAN_as_relaxed_by_sites_in_the_supercell_eV": {"128": 1.41}, "structures": {"about": "The cells are the host's r²SCAN ones. The atoms are those within 4.5 Å of the guest, in Å from it, as r²SCAN relaxed them. The saddle needn't lie beside the lowest form.", "space_group": "Im-3m (229)", "conventional_cell_ang": [[3.151, 0.0, 0.0], [0.0, 3.151, 0.0], [0.0, 0.0, 3.151]], "supercell_ang": [[0.0, 12.605, 0.0], [12.605, 0.0, 0.0], [0.0, 0.0, -12.605]], "lowest_form": ["Pt 0.00 0.00 0.00", "Mo -1.66 1.53 -1.54", "Mo 1.54 1.54 1.66", "Mo 1.54 -1.66 -1.54", "Mo -1.66 1.53 1.66", "Mo 1.53 -1.66 1.66", "Mo -1.66 -1.66 -1.53", "Mo -1.65 -1.65 1.65", "Mo 3.01 -0.05 0.05", "Mo -0.05 3.01 0.05", "Mo -0.05 -0.05 -3.01", "Mo -0.07 -0.07 3.18", "Mo -0.07 -3.18 0.07", "Mo -3.18 -0.07 0.07", "Mo 3.07 3.07 0.07", "Mo -0.08 3.07 -3.07", "Mo 3.07 -0.08 -3.07", "Mo 3.08 -0.06 3.22", "Mo -0.06 3.08 3.22", "Mo 3.08 -3.22 0.06", "Mo -3.22 3.08 0.06", "Mo -3.22 -0.06 -3.08", "Mo -0.06 -3.22 -3.08"], "highest_saddle": ["Pt 0.00 0.00 0.00", "Mo 0.78 2.42 -0.78", "Mo 1.59 -1.49 -1.59", "Mo 1.58 -1.49 1.64", "Mo -1.64 -1.49 -1.58", "Mo -1.64 -1.49 1.64", "Mo -1.57 1.75 1.57", "Mo 1.56 1.71 1.64", "Mo -1.64 1.71 -1.56", "Mo -0.03 -3.02 0.03", "Mo 3.03 0.14 0.01", "Mo -0.01 0.14 -3.03", "Mo -3.14 0.11 0.03", "Mo -0.03 0.11 3.14", "Mo -0.03 -3.04 -3.12", "Mo 3.12 -3.04 0.03", "Mo 3.11 0.11 -3.11", "Mo -3.18 -3.04 0.03", "Mo -0.03 -3.04 3.18", "Mo -3.19 0.11 -3.12", "Mo 3.12 0.11 3.19", "Mo -3.17 0.12 3.17"]}, "warnings_in_any_run_including_those_set_aside": {"cutoff_below_recommended": "The cutoff of 420 eV is below the recommended 500 eV."}, "run_times": ["a stretch of the search, which is many r²SCAN relaxations and elastic bands, in our DFT code, 2 runs (127 atoms): 2,329 to 6,755 s each on 32 vCPUs (AMD EPYC).", "r²SCAN single point, at the higher cutoff and on the finer mesh, in our DFT code, 4 runs (127 atoms): 285 to 324 s each on 16 vCPUs (AMD EPYC).", "r²SCAN single point, at the higher cutoff and on the finer mesh, in our DFT code, 4 runs (127 atoms): 541 to 632 s each on 32 vCPUs (AMD EPYC).", "r²SCAN relaxation and single point of a cell without the pair, in our DFT code, 3 runs (127 to 128 atoms): 394 to 538 s each on 16 vCPUs (AMD EPYC).", "r²SCAN relaxation and single point of a cell without the pair, in our DFT code, 3 runs (127 to 128 atoms): 452 to 641 s each on 32 vCPUs (AMD EPYC)."]}